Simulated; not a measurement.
{"formula": "CaCu2In", "space_group": "Pnma", "property": "Bader charges", "method": {"name": "r²SCAN, with Bader's analysis of the density", "program": "our DFT code", "known_error": "In our tests on over 100 crystals, our DFT code's and VASP's mean charges of an element differed by 0.01 e in the median, and by about 0.3 e at most, in perchlorates, where our DFT code's match a calculation with all the electrons."}, "notes": ["A Bader charge is not an oxidation state: in a salt it's usually smaller, and in an alloy it also counts how the atoms share the space.", "Our own script averages the atoms' charges, and gives any maximum of the density on a bond between two like atoms of a non-metal or metalloid to those atoms.", "Electrons between the atoms, as in an electride, count as an atom's unless the density has a maximum there."], "caution": "The crystal's structure or ground state is in some doubt; see the notes after the results.", "structure": {"cell": {"a": 7.238, "b": 6.525, "c": 6.864}, "sites": [["Ca", "4c", 0.0078, 0.25, 0.1618], ["Cu", "8d", 0.1567, 0.0625, 0.5469], ["In", "4c", 0.3465, 0.25, 0.814]], "relaxed_in": "r²SCAN", "starting_structure": "a guess, made by putting other elements into a known structure and scaling its cell"}, "values": {"mean_charges_e": {"Ca": 1.39, "Cu": -0.6, "In": -0.18}, "mean_basin_volumes_Å3": {"Ca": 15.2, "Cu": 20.2, "In": 25.3}}, "ground_state": {"method": "r²SCAN", "program": "our DFT code", "energy_above_hull_meV_per_atom": 96, "magnetic_order": "none"}, "notes_on_the_results": {"notes": ["The remaining notes are on the crystal's structure and ground state.", "The crystal's relaxation moved far from the starting structure.", "Another structure of this formula, one from Alexandria in space group Pmma, lies 68 meV per atom below the crystal."]}, "run_times": {"this_property": ["Our DFT code, r²SCAN single point with Bader charges (16 atoms, 300 k-points): 53 s on 16 vCPUs (Intel Xeon)."]}}